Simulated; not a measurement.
{"fragment": "SiBr2Cl2", "formula": "SiBr2Cl2", "face": "HfSi(210)", "about": "Part of a network of reactions for the thermal atomic layer deposition of HfSi on itself. The slab was cut from the crystal at rev-vdW-DF2's lattice (a = 6.878, b = 3.778, c = 5.234 Å), and is 6.0 Å thick, with its lowest 42% of atoms held and Si outermost. In rev-vdW-DF2 it had the lowest surface energy of 39 endings of 9 low-index faces that aren't polar, each in its smallest cell, at chemical potentials midway between those of the film's equilibria with its two neighbouring solids. In rev-vdW-DF2's tests of this slab with Cl, CO and an adatom, a finer k-mesh than the energies' moved an energy of adsorption by up to 0.004 eV (0.2%), a wider cell (where the site was the same) by 0.009 eV (0.5%), and more held layers by 0.07 eV (4.1%), where the percentages are of those energies' mean size.", "method": "Plane-wave PAW DFT. rev-vdW-DF2 made the structures and vibrations, from starts that learned potentials proposed, and r²SCAN+rVV10, optB88-vdW and RPBE are single points on those structures. optB88-vdW is close kin to rev-vdW-DF2, so their agreement shows little, and RPBE has no dispersion, so it binds large fragments too weakly. A star marks what is adsorbed. Each fragment is alone in its cell on a clean face, where a film that grows is crowded and rough. Energies are electronic, with no zero-point energy unless they say so. The slab is Hf24Si24, with its lowest 20 atoms held, in a cell of 1.07 nm² by 25 Å, with a dipole correction. Its k-mesh is 2×2 shifted for structures and 3×3 for energies, which are extrapolated from a Gaussian smearing of 0.2 eV. Each energy had a search for lower electronic states. rev-vdW-DF2's also tested for a magnet, and the other methods have spin only where it found one. Free molecules and solids were relaxed in rev-vdW-DF2 too, in cells and meshes of their own, and each method has one cutoff for them and the slab. Atoms count as bonded within 1.22 times the sum of their covalent radii plus 0.1 Å, and hollows of different stacking aren't told apart. Wavenumbers are with the slab held still, so by the reduced mass the stretch of a bond to one of its atoms is too low, by up to about half where that atom is much the lighter.", "search": "The learned potential PET-MAD relaxed 112 starts, which were made by bringing the free molecule down onto the face, so a form that lies behind a barrier isn't among them. It then tried 96 changes to the lowest. Another learned potential relaxed 144 more starts. DFT relaxed 5 of the proposed structures.", "known_errors": ["Against 9 binding energies of H, O and small molecules on Ru, Rh and Ir, derived from measurements, the mean absolute error was 0.33 eV (29% of the mean size) in rev-vdW-DF2, 0.49 (43%) in r²SCAN+rVV10, 0.33 (29%) in optB88-vdW and 0.29 (25%) in RPBE. In rev-vdW-DF2, all of them were too strong. RPBE's error is mostly that of NH₃ and two alkanes, which it binds too weakly or not at all. In rev-vdW-DF2, 7 differences between them of over 0.2 eV (0.61 on average) were 25% off, and 100% had the right sign. So rev-vdW-DF2 missed our pass mark (0.2 eV and 25%, with differences under 50% off and 85% right in sign). Trends between faces are barely tested. No measured case had a halogen, a precursor or a large ligand, or was on Mo or a compound.", "A random 75 early fragments were searched again, about three times as hard and from another seed. In rev-vdW-DF2 that found a state over 0.1 eV lower (3% of a mean formation energy) in 6 of them, by at most 0.8 eV. The larger ones among them had had about 50 to 65 starts on PET-MAD, where later ones have 112."], "adsorption_energy_eV": {"reaction": "SiBr2Cl2(g) → SiBr2Cl2*", "rev-vdW-DF2": -0.84, "r²SCAN+rVV10": -0.84, "optB88-vdW": -0.92, "RPBE": 0.13, "range": "1.05 eV, 154% of their mean size (0.08 eV without RPBE)", "signs": "differ, but only by RPBE's"}, "formation_energy_eV": {"reaction": "2 HCl(g) + SiH4(g) + 2 HBr(g) → SiBr2Cl2* + 4 H2(g)", "rev-vdW-DF2": -3.9, "r²SCAN+rVV10": -4.06, "optB88-vdW": -4.08, "RPBE": -2.55, "range": "1.53 eV, 42% of their mean size (0.18 eV without RPBE)", "signs": "agree"}, "desorption": {"about": "Whole, by detailed balance with an ideal gas, assuming that every collision sticks with no barrier, on 15 sites a nm². It may react sooner. The adsorbate's atoms vibrate harmonically on a rigid slab, with imaginary modes and those under 50 cm⁻¹ raised to that, which understates the entropy of what is loosely bound.", "°C": [200, 300, 400], "rev-vdW-DF2_zero_point_change_on_adsorbing_eV": 0.01, "free_energy_of_adsorption_at_10_Pa_eV": {"rev-vdW-DF2": [0.46, 0.71, 0.96], "r²SCAN+rVV10": [0.45, 0.71, 0.96], "optB88-vdW": [0.37, 0.63, 0.88]}, "log10_rate_constant_per_s": {"rev-vdW-DF2": [8.6, 9.9, 10.8], "r²SCAN+rVV10": [8.5, 9.9, 10.8], "optB88-vdW": [7.7, 9.2, 10.2], "range": [0.9, 0.7, 0.6]}, "unbound_at_this_structure_or_too_weakly_bound_for_a_rate_in": ["RPBE"]}, "in_rev-vdW-DF2": {"bonded": "Br to 1 Hf (×2)", "bonds_to_the_slab_Å": {"Br4–Hf(s)": [3.26], "Br5–Hf(s)": [2.86]}, "own_bonds_Å": {"Cl1–Si2": 2.04, "Si2–Cl3": 2.05, "Si2–Br4": 2.24, "Si2–Br5": 2.29}, "bader_charge_e": -0.17, "bader_charges_e": {"Cl1": -0.72, "Si2": 2.54, "Cl3": -0.71, "Br4": -0.65, "Br5": -0.63}, "work_function_eV": {"clean": 4.4, "with_it": 4.07}, "d_band_centre_of_the_bonded_atoms_when_clean_eV": 1.42, "largest_move_of_a_slab_atom_Å": 0.06, "wavenumbers_cm-1": "20 26 28 40 45 71 105 115 140 151 160 254 417 529 573", "poses_and_their_eV_above_it_on_the_structures_mesh": [["Br to 1 Hf (×2)", 0.0], ["Br to 1 Hf", 0.06], ["Cl to 1 Hf", 0.15]], "structure_Å": "Cl1 0.00 0.00 3.74; Si2 -0.71 -1.90 3.54; Cl3 -1.06 -2.69 5.40; Br4 0.72 -3.21 2.42; Br5 -2.71 -1.88 2.45; Hf(s) 0.63 -2.96 -0.83; Hf(s) -2.38 -1.59 -0.38"}, "run_times": ["a search for a fragment's poses with the learned potential PET-MAD (53 atoms): 382 s on 16 vCPUs (Intel Xeon).", "relaxations with a learned potential, and not DFT (53 atoms): 11 s on one shared H100.", "rev-vdW-DF2 relaxation of a slab, 6 runs (48 to 53 atoms): 57 to 133 s each on 16 vCPUs (AMD EPYC, Intel Xeon).", "rev-vdW-DF2 single point on a slab, with a search for lower electronic states, 4 runs (48 to 53 atoms): 46 to 259 s each on 16 vCPUs (AMD EPYC, Intel Xeon).", "r²SCAN+rVV10 single point on a slab, with a search for lower electronic states, 2 runs (48 to 53 atoms): 94 to 489 s each on 16 vCPUs (AMD EPYC, Intel Xeon).", "optB88-vdW single point on a slab, with a search for lower electronic states, 2 runs (48 to 53 atoms): 55 to 103 s each on 16 vCPUs (Intel Xeon).", "RPBE single point on a slab, with a search for lower electronic states, 2 runs (48 to 53 atoms): 29 to 33 s each on 16 vCPUs (AMD EPYC, Intel Xeon).", "rev-vdW-DF2 force constants of an adsorbate by finite differences in the DFT code (53 atoms): 404 s on 16 vCPUs (Intel Xeon)."]}